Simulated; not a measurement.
{"material": "amorphous SiO₂/largely crystalline HfO₂ with an oxide layer of 75% Ba and 25% Mg", "family": "dipole layers between amorphous silica and largely crystalline hafnia", "design": {"dopant": "Ba", "codopant": "Mg", "share": 25}, "added_cations_1e14_per_cm2": {"Ba": 5.44, "Mg": 1.81}, "method": "Learned potentials made this structure. NEP89 quenched the two films, and PET-MAD relaxed them, and then, with every mass set to 25 u, melted the middle of the stack at 5000 K, held it at 3200 K for 4.5 ps, cooled it to 1400 K in 9 ps and then to 100 K, and relaxed it. r²SCAN at 500 eV (PAW, Γ point, dipole correction) then relaxed it for up to 12 steps, towards 0.12 eV/Å. Atoms tagged 0 stayed where the potentials put them, and those tagged 2 moved as one body. The undoped stacks' and crystalline oxides' values were calculated beforehand in the DFT code, with the same PAW files. A threshold shift is the vacuum step of a blank, which is the same stack with a layer of HfO₂, less this stack's.", "check_against_measurements": "This method missed its check: for six elements, differences between mean shifts were 0.32 V off, where 0.25 was allowed and predicting no change gives 0.44. That supports a large change's direction, and not its size. The other quantities are unchecked. No measured shift was compared for Ba.", "limits": "There is no silicon channel, gate metal or fixed charge, and the layer was put at the interface by hand. The potentials have no explicit long-range electrostatics. PET-MAD's energies favour large dipoles more than r²SCAN's do, so it probably exaggerates differences between layers. The slab's free faces can set its gap. The melt's height is fixed by an assumed volume for each oxide, which the added thickness mostly repeats.", "note": "This is one small glass. Its step scatters from glass to glass by 0.6 to 1.2 V, depending on the layer, so only the mean of many is a prediction. A state's shares are as the DFT code divides it among the atoms, and another division would give other shares.", "zero_of_the_shifts": "The blank only adds HfO₂ to HfO₂, which should shift nothing, yet its vacuum step lies 0.26 ± 0.05 V from that of the stack with no layer, for an unknown cause. So the zero of these shifts is unsure by about that much, and those from the blank were mostly more negative than the measured ones.", "threshold_shift_of_all_cells_V": {"mean": -1.314, "standard_error": 0.082, "cells": 126, "mean_from_the_stack_with_no_layer": -1.048}, "r2SCAN": {"vacuum_step_hafnia_less_silica_eV": -0.969, "slab_gap_eV": 4.395, "highest_filled_state_shares": {"Si": 0.04, "O": 0.95, "Hf": 0.0, "Ba": 0.01, "Mg": 0.0}, "lowest_empty_state_shares": {"Si": 0.02, "O": 0.61, "Hf": 0.16, "Ba": 0.19, "Mg": 0.02}, "threshold_shift_V": -1.113, "largest_force_left_eV_per_angstrom": 0.069, "dopants": {"Ba": {"effective_coordination_number": 5.51, "oxygen_bond_angstrom": 2.715, "share_of_its_oxygens_on_Si": 0.58, "share_of_its_oxygens_on_Hf": 0.46}, "Mg": {"effective_coordination_number": 4.35, "oxygen_bond_angstrom": 2.008, "share_of_its_oxygens_on_Si": 0.5, "share_of_its_oxygens_on_Hf": 0.5}}, "Si_O_Si_bridges": 43, "oxygens_on_one_Si": 10, "O_O_bonds": 0}, "structure_from_the_learned_potentials": {"cell_angstrom": [10.5, 10.5, 29.0], "elements": "Si Si Si O O Si O Si O O O O O Si O Si O Si O O O Si O O Si O O O O O Si Si Si O Si Si O Si O O O O Si O Si O O O O O Si Si O O O Si Si O O O Si O O Si O O O O O O O O Hf O O O Hf O O O O O O O O O O O Hf Hf O O O O Hf O Hf Hf Hf Hf Hf O O O O Hf O Hf O Hf Hf O O O O Hf O O Hf O Hf Hf Hf O O Hf Hf O Hf Hf O O O O Hf O O O O O O O O O O Ba Mg O Ba O O O Mg Ba Ba Ba O O O Ba", "tags": "1000001001111010101000100000111111001100000110100011111111101111011010001222122122122221111112211121212112121222112111222112211122122121112212211111111111111111", "positions_angstrom": [[4.302, 7.618, 11.39], [4.351, 6.326, 8.691], [2.448, 8.462, 7.842], [2.838, 4.144, 6.002], [7.627, 9.33, 5.144], [5.653, 1.527, 7.592], [5.278, 0.595, 8.864], [7.677, 0.293, 5.839], [6.146, 0.677, 6.272], [1.187, 4.448, 12.911], [4.983, 6.058, 14.671], [4.092, 6.354, 10.306], [3.069, 7.502, 12.374], [7.079, 5.138, 5.945], [9.099, 1.311, 9.599], [1.261, 4.443, 6.252], [10.3, 2.282, 11.898], [0.442, 7.311, 6.193], [4.543, 8.951, 10.47], [1.574, 8.473, 6.459], [0.241, 3.421, 5.451], [9.214, 2.897, 5.767], [6.376, 3.199, 13.513], [8.537, 1.519, 5.108], [8.112, 7.9, 5.774], [5.745, 7.101, 8.533], [7.882, 7.853, 7.395], [10.353, 6.924, 7.644], [9.355, 4.194, 9.635], [0.434, 8.086, 11.994], [0.15, 7.47, 9.159], [9.597, 8.734, 11.436], [6.583, 2.907, 11.954], [0.561, 6.099, 9.943], [7.291, 6.694, 8.385], [4.309, 4.074, 6.681], [9.082, 5.356, 12.019], [8.357, 5.023, 10.678], [3.362, 9.729, 8.19], [4.557, 2.524, 6.993], [8.149, 4.062, 5.383], [8.451, 0.153, 7.257], [8.473, 1.536, 8.125], [9.49, 8.369, 9.844], [4.122, 10.206, 9.529], [7.405, 5.312, 7.536], [1.447, 8.428, 9.109], [3.285, 7.091, 7.757], [7.002, 2.208, 8.195], [9.685, 7.836, 5.34], [5.667, 7.37, 14.047], [9.168, 1.323, 11.205], [7.879, 6.344, 9.828], [1.373, 3.679, 10.332], [9.639, 10.351, 11.66], [8.659, 7.854, 13.93], [3.874, 1.539, 11.802], [7.68, 1.66, 11.82], [9.925, 6.891, 14.286], [4.376, 4.826, 8.115], [1.138, 3.214, 11.872], [5.059, 2.573, 11.353], [4.349, 0.614, 12.989], [0.409, 4.561, 9.367], [0.984, 4.418, 7.872], [3.287, 0.689, 10.522], [5.594, 7.311, 12.366], [9.368, 2.627, 7.365], [8.37, 8.172, 12.339], [7.318, 6.586, 5.21], [1.026, 5.926, 5.614], [5.529, 4.662, 5.755], [1.392, 9.911, 19.627], [3.773, 6.407, 22.069], [6.26, 1.161, 23.828], [3.773, 9.907, 22.071], [6.436, 2.976, 19.688], [6.302, 6.408, 21.872], [1.055, 6.403, 21.893], [2.552, 5.294, 16.833], [6.259, 4.658, 23.826], [3.46, 1.153, 23.889], [5.055, 1.206, 20.221], [8.7, 8.155, 23.892], [1.014, 4.654, 23.849], [6.26, 8.164, 23.822], [9.029, 2.9, 22.077], [8.776, 9.367, 14.559], [6.311, 10.03, 19.686], [10.021, 10.086, 16.015], [5.539, 8.147, 20.094], [10.39, 4.599, 20.261], [5.187, 5.966, 18.013], [6.302, 9.914, 21.868], [2.312, 6.404, 23.472], [9.949, 8.15, 16.645], [1.3, 6.413, 19.847], [9.128, 4.642, 18.57], [10.147, 1.152, 22.372], [9.005, 1.245, 18.574], [7.553, 9.905, 23.456], [2.346, 8.037, 19.509], [1.056, 9.905, 21.891], [5.053, 4.599, 20.215], [2.405, 4.722, 19.742], [2.311, 2.903, 23.472], [7.942, 6.641, 18.54], [10.144, 4.652, 22.374], [7.962, 9.589, 18.665], [7.552, 6.405, 23.459], [2.311, 9.904, 23.473], [9.029, 9.903, 22.075], [10.365, 8.183, 20.227], [10.356, 2.878, 18.317], [6.304, 2.903, 21.869], [1.249, 2.856, 19.781], [2.424, 1.153, 20.097], [7.539, 1.234, 19.95], [7.552, 2.901, 23.458], [3.46, 8.154, 23.888], [4.891, 4.657, 22.353], [3.705, 4.529, 18.198], [6.27, 6.24, 19.691], [1.057, 2.898, 21.89], [3.775, 2.906, 22.073], [9.303, 8.118, 18.509], [3.815, 1.188, 18.56], [2.603, 10.204, 18.012], [4.89, 8.158, 22.35], [4.892, 1.157, 22.352], [10.431, 10.114, 18.176], [1.016, 8.156, 23.849], [8.698, 4.651, 23.89], [0.063, 6.301, 18.297], [10.145, 8.155, 22.374], [7.589, 4.657, 19.996], [10.377, 1.177, 20.222], [8.813, 1.037, 16.53], [1.016, 1.156, 23.849], [8.702, 1.151, 23.891], [7.841, 3.02, 18.165], [9.03, 6.404, 22.08], [3.459, 4.656, 23.887], [5.289, 10.341, 18.005], [5.145, 8.741, 14.7], [0.926, 3.038, 15.916], [0.198, 6.185, 12.557], [7.036, 4.101, 10.964], [6.499, 0.371, 14.452], [2.514, 2.725, 18.05], [7.277, 7.147, 14.446], [1.0, 0.431, 15.158], [10.397, 6.353, 16.167], [2.064, 9.724, 13.133], [3.87, 4.88, 12.789], [3.952, 8.11, 17.109], [9.369, 4.764, 16.517], [5.07, 2.914, 18.079], [2.511, 2.366, 12.279], [6.948, 4.587, 15.657]]}, "structure_after_r2SCAN": {"cell_angstrom": [10.5, 10.5, 29.0], "elements": "Si Si Si O O Si O Si O O O O O Si O Si O Si O O O Si O O Si O O O O O Si Si Si O Si Si O Si O O O O Si O Si O O O O O Si Si O O O Si Si O O O Si O O Si O O O O O O O O Hf O O O Hf O O O O O O O O O O O Hf Hf O O O O Hf O Hf Hf Hf Hf Hf O O O O Hf O Hf O Hf Hf O O O O Hf O O Hf O Hf Hf Hf O O Hf Hf O Hf Hf O O O O Hf O O O O O O O O O O Ba Mg O Ba O O O Mg Ba Ba Ba O O O Ba", "tags": "1000001001111010101000100000111111001100000110100011111111101111011010001222122122122221111112211121212112121222112111222112211122122121112212211111111111111111", "positions_angstrom": [[4.242, 7.682, 11.354], [4.351, 6.326, 8.691], [2.448, 8.462, 7.842], [2.838, 4.144, 6.002], [7.627, 9.33, 5.144], [5.653, 1.527, 7.592], [5.267, 0.618, 8.868], [7.677, 0.293, 5.839], [6.146, 0.677, 6.272], [1.077, 4.392, 12.903], [4.703, 6.027, 14.54], [4.041, 6.388, 10.287], [2.964, 7.646, 12.271], [7.079, 5.138, 5.945], [9.093, 1.286, 9.593], [1.261, 4.443, 6.252], [10.265, 2.18, 11.902], [0.442, 7.311, 6.193], [4.607, 8.971, 10.424], [1.574, 8.473, 6.459], [0.241, 3.421, 5.451], [9.214, 2.897, 5.767], [6.229, 3.194, 13.423], [8.537, 1.519, 5.108], [8.112, 7.9, 5.774], [5.745, 7.101, 8.533], [7.882, 7.853, 7.395], [10.353, 6.924, 7.644], [9.292, 4.169, 9.563], [0.295, 7.992, 11.934], [0.136, 7.462, 9.164], [9.456, 8.65, 11.395], [6.504, 2.863, 11.886], [0.507, 6.074, 9.936], [7.291, 6.694, 8.385], [4.309, 4.074, 6.681], [9.007, 5.192, 11.988], [8.283, 4.952, 10.628], [3.362, 9.729, 8.19], [4.557, 2.524, 6.993], [8.149, 4.062, 5.383], [8.451, 0.153, 7.257], [8.473, 1.536, 8.125], [9.435, 8.357, 9.784], [4.12, 10.215, 9.518], [7.405, 5.312, 7.536], [1.446, 8.408, 9.114], [3.285, 7.091, 7.757], [7.002, 2.208, 8.195], [9.685, 7.836, 5.34], [5.478, 7.339, 14.018], [9.098, 1.26, 11.201], [7.858, 6.322, 9.832], [1.283, 3.646, 10.317], [9.519, 10.268, 11.644], [8.443, 7.794, 13.882], [3.807, 1.506, 11.789], [7.624, 1.647, 11.782], [9.747, 6.895, 14.233], [4.376, 4.826, 8.115], [1.057, 3.172, 11.85], [4.996, 2.491, 11.27], [4.214, 0.608, 13.014], [0.348, 4.548, 9.343], [0.984, 4.418, 7.872], [3.226, 0.641, 10.511], [5.485, 7.304, 12.344], [9.368, 2.627, 7.365], [8.23, 8.061, 12.264], [7.318, 6.586, 5.21], [1.026, 5.926, 5.614], [5.529, 4.662, 5.755], [0.889, 10.053, 19.394], [3.238, 6.539, 21.789], [5.725, 1.292, 23.548], [3.238, 10.038, 21.791], [5.908, 3.101, 19.397], [5.767, 6.539, 21.591], [0.52, 6.535, 21.612], [1.861, 5.631, 16.689], [5.724, 4.79, 23.545], [2.925, 1.285, 23.609], [4.53, 1.33, 19.918], [8.164, 8.286, 23.611], [0.479, 4.785, 23.568], [5.725, 8.295, 23.541], [8.494, 3.032, 21.797], [8.439, 9.326, 14.48], [5.809, 10.171, 19.366], [9.738, 10.147, 15.814], [5.034, 8.296, 19.782], [9.881, 4.694, 20.011], [4.611, 6.124, 17.754], [5.766, 10.046, 21.587], [1.776, 6.536, 23.192], [9.841, 8.233, 16.5], [0.818, 6.563, 19.614], [8.642, 4.761, 18.336], [9.612, 1.283, 22.092], [8.517, 1.354, 18.306], [7.017, 10.037, 23.176], [1.849, 8.191, 19.304], [0.521, 10.037, 21.611], [4.521, 4.73, 19.92], [1.896, 4.857, 19.486], [1.776, 3.034, 23.191], [7.415, 6.782, 18.253], [9.609, 4.783, 22.094], [7.46, 9.717, 18.322], [7.017, 6.536, 23.178], [1.776, 10.036, 23.192], [8.494, 10.034, 21.795], [9.834, 8.332, 19.952], [9.844, 2.99, 18.069], [5.769, 3.035, 21.589], [0.734, 2.997, 19.516], [1.915, 1.314, 19.815], [7.025, 1.357, 19.661], [7.017, 3.033, 23.178], [2.924, 8.286, 23.608], [4.356, 4.788, 22.072], [3.145, 4.702, 17.922], [5.745, 6.381, 19.397], [0.522, 3.03, 21.609], [3.24, 3.037, 21.793], [8.829, 8.222, 18.21], [3.288, 1.348, 18.263], [2.101, 10.336, 17.765], [4.355, 8.29, 22.07], [4.357, 1.288, 22.072], [9.941, 10.258, 17.952], [0.48, 8.287, 23.569], [8.163, 4.783, 23.609], [-0.49, 6.405, 18.165], [9.61, 8.286, 22.094], [7.053, 4.777, 19.698], [9.858, 1.308, 19.956], [8.519, 1.164, 16.218], [0.481, 1.288, 23.569], [8.167, 1.282, 23.61], [7.324, 3.118, 17.869], [8.494, 6.535, 21.799], [2.923, 4.787, 23.607], [4.819, 10.557, 17.662], [4.983, 8.692, 14.704], [0.299, 3.076, 15.593], [0.044, 6.125, 12.575], [6.938, 4.053, 10.871], [6.175, 0.413, 14.729], [1.991, 2.897, 17.736], [7.077, 7.05, 14.398], [0.706, 0.455, 14.92], [10.364, 6.359, 16.132], [1.801, 9.813, 12.881], [3.771, 4.878, 12.566], [3.429, 8.262, 16.851], [9.017, 4.887, 16.328], [4.54, 3.093, 17.781], [2.452, 2.362, 12.224], [6.601, 4.569, 15.557]]}, "run_times": ["melt and quench of 2 cells with the learned potential PET-MAD, 64 runs (160 atoms): 1,938 to 5,224 s each on 4 vCPUs (AMD EPYC, Intel Xeon).", "r²SCAN relaxation, 127 runs (160 atoms): 118 to 1,087 s each on 16 vCPUs (AMD EPYC, Intel Xeon).", "HSE06 single point, 4 runs (160 atoms): 480 to 941 s each on 16 vCPUs (AMD EPYC, Intel Xeon)."]}